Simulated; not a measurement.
{"formula": "Ti3NiPd3As4", "space_group": "Pm", "property": "band gap", "method": {"name": "HSE06, without phonons or spin–orbit coupling", "program": "dft", "known_error": "In our tests HSE06 closed several narrow gaps, of up to 0.3 eV, and an optical one of 0.75 eV. A zero can also be false where the real crystal has a lower symmetry."}, "values": {"band_gap_eV": 0.0}, "structure": {"cell": {"a": 6.367, "b": 3.784, "c": 7.365, "beta": 90.36}, "sites": [["Ti", "1a", 0, 0, 0], ["Ti", "1a", 0.4912, 0, 0.1345], ["Ti", "1b", 0.5707, 0.5, 0.513], ["Ni", "1a", 0.4041, 0, 0.7653], ["Pd", "1a", 0.9002, 0, 0.3866], ["Pd", "1b", 0.1924, 0.5, 0.252], ["Pd", "1b", 0.658, 0.5, 0.883], ["As", "1a", 0.2999, 0, 0.4595], ["As", "1a", 0.8026, 0, 0.7026], ["As", "1b", 0.2596, 0.5, 0.9131], ["As", "1b", 0.7744, 0.5, 0.1986]], "relaxed_in": "r²SCAN", "starting_structure": "a calculated one from the Open Quantum Materials Database"}, "ground_state": {"method": "r²SCAN", "program": "dft", "energy_above_hull_meV_per_atom": 15, "band_gap_eV": 0.0, "magnetic_order": "none"}, "notes_on_the_results": {"notes": ["The valence and conduction bands overlap, by at least 0.25 eV."]}, "run_times": {"this_property": ["HSE06 single point with band energies (11 atoms, 105 k-points, bands at 15 k-points): 66 s on 16 vCPUs (Intel Xeon)."]}}